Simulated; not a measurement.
{"formula": "AgTi3Te6", "space_group": "R-3", "property": "electric field gradients and quadrupole couplings", "method": {"name": "r²SCAN+rVV10", "program": "dft", "known_error": "In our tests on 74 crystals, none a known magnet or with a U, 83 quadrupole couplings lay typically 10% from the measured ones, but small ones can be far off, and in four salts with nearly degenerate d orbitals Fe's Mössbauer splittings were mostly 1.6 to 3 times too large."}, "notes": ["The gradients are for atoms at rest. Vzz is the tensor's principal value of largest size. A coupling is the size of eQVzz/h, for the isotope's tabulated quadrupole moment Q (Stone, IAEA, INDC(NDS)-0833, 2021). A site's number counts its element's sites in the structure's order.", "Spin–orbit coupling is left out, which can move the gradients at and beside Te. In our tests it moved some heavy elements' by next to nothing, and Bi's in Bi₂Se₃ by over half.", "The gradients are those of the magnetic state, whose order, uneven filling of the orbitals or slight distortion can give a site a gradient or an asymmetry that the structure's symmetry forbids. Where it makes a site's atoms differ, the largest is given. An NQR line leaves out the hyperfine field of that order, which would split it."], "caution": "Some of these results are doubtful; see the notes after them.", "structure": {"cell": {"a": 6.678, "c": 20.639}, "sites": [["Ag", "3a", 0, 0, 0], ["Ti", "3b", 0, 0, 0.5], ["Ti", "6c", 0, 0, 0.1628], ["Te", "18f", 0.0028, 0.3474, 0.9143]], "relaxed_in": "r²SCAN+rVV10", "starting_structure": "a calculated one from the Open Quantum Materials Database"}, "values": {"sites": {"Ag": {"Vzz_1e21_V_per_m2": -1.63, "asymmetry": 0.0}, "Ti1": {"Vzz_1e21_V_per_m2": -2.55, "asymmetry": 0.0, "Vzz_axis": "along c", "isotope": "49Ti", "quadrupole_coupling_size_MHz": 15.2, "highest_NQR_line_MHz": 3.27}, "Ti2": {"Vzz_1e21_V_per_m2": -2.08, "asymmetry": 0.0, "Vzz_axis": "along c", "isotope": "49Ti", "quadrupole_coupling_size_MHz": 12.4, "highest_NQR_line_MHz": 2.66}, "Te": {"Vzz_1e21_V_per_m2": -10.6, "asymmetry": 0.87}}}, "ground_state": {"method": "r²SCAN+rVV10", "program": "dft", "energy_above_hull_meV_per_atom": 38, "magnetic_order": "antiferromagnetic", "kind_of_order_is_decided_in_this_method": false}, "notes_on_the_results": {"notes": ["At Ag and Te, a coarser mesh of k-points may change the gradient by up to a quarter, or by 0.04 × 10²¹ V/m² where it is small.", "Where the asymmetry is near 1, Vzz's sign and axis say little.", "The remaining notes are on the crystal's structure and ground state.", "The magnetic order is undecided, since the lowest states are too close to rank with confidence. DFT often gives a metal weak moments that the real one lacks, so this one's may not be real."]}, "run_times": {"this_property": ["r²SCAN+rVV10 single point with electric field gradients, 2 runs (20 atoms, spin-polarised): 71 s (242 k-points) and 93 s (400 k-points) on 16 vCPUs (AMD EPYC)."]}}